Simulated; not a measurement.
{"material": "amorphous Sn₇₇Mg₁₆Zn₇ oxide", "family": "amorphous oxide semiconductors", "design": {"base": "Sn", "second": "Mg", "second_percent": 16, "third": "Zn", "third_percent": 7, "fourth": null, "fourth_percent": 0}, "nominal_atomic_percent": {"Mg": 5.78, "O": 63.9, "Sn": 27.8, "Zn": 2.53}, "method": "One cell of this glass, which learned potentials quenched from the melt and DFT then relaxed. One cell's values scatter about the glass's. Springs kept the hot anions from pairing. So fast a quench leaves more disorder than a real glass has, and the composition may really crystallise or unmix. VASP then calculated the cells in r²SCAN+rVV10 at one k-point, without spin. A cell counts as relaxed if no force is over 0.15 eV/Å. A learned potential proposes how the ions follow a strain or a field, and directions in which it slides are pinned. That can leave one cell's modulus a fifth too high. The moduli are Voigt's averages, an upper bound. Neighbours are counted within 1.32 times the cation's usual distance to its three nearest anions, and their means are over the cations. The mean bond length averages each kind of bond's median. The formation energy is from the elements' crystals and molecules, whose runs had their own cutoff and k-meshes, with no correction. The electrons' responses are plain r²SCAN's. The spectrum is of independent electrons on a finer mesh, with the empty bands raised by HSE06's shift. Tauc's line is fitted where α is 30,000 to 200,000 per cm, and no gap is given where it ends well below the cells' lowest transitions. The index is at 633 nm, from ε∞ in a finite field, with that spectrum's dispersion.", "check_against_measurements": {"summary": "Against measurements on dense films and bulk glasses of oxides and oxynitrides, this method's mean error, and its root-mean-square error in a change, were: density 1% low and 5% (45 cases); Young's modulus 18% low and 21% (29 cases); index 1% high and 3% (34 cases); dielectric constant κ 3% low and 37% (76 cases); Tauc gap 13% low and 23% (31 cases, and 1 with no value). Over amorphous materials of all sorts, they were 1% high and 2% for 50 bond lengths, and 1% high and 13% for 53 coordination numbers. No formation energy or thermal conductivity was compared.", "properties": {"density": {"bar": "met", "least_change_taken_as_resolved": "12%"}, "Young's modulus": {"bar": "missed, with an error in a change of 21% (23% among films), against a bar of 11% and 64% for predicting no change", "least_change_taken_as_resolved": "26%"}, "refractive index": {"bar": "missed, with an error in a change of 4.1% among films, against a bar of 3.5% and 19% for predicting no change", "least_change_taken_as_resolved": "7%"}, "dielectric constant κ": {"bar": "missed, with an error in a change of 37% (45% among films), against a bar of 15% and 90% for predicting no change", "least_change_taken_as_resolved": "57%"}, "mean bond length": {"bar": "missed, with an error in a change of 2.7% among films, against a bar of 2% and 22% for predicting no change", "least_change_taken_as_resolved": "4%"}, "mean coordination number": {"bar": "missed, with an error in a change of 13% (15% among films), against a bar of 10% and 69% for predicting no change", "least_change_taken_as_resolved": "17%"}}}, "atoms_in_the_cell": {"Mg": 6, "O": 64, "Sn": 28, "Zn": 2}, "density_g_per_cm3": 6.209, "youngs_modulus_gpa": 134.724, "mean_coordination": 5.778, "mean_bond_length_angstrom": 2.064, "formation_energy_ev_per_atom": -1.888, "bulk_modulus_gpa": 120.274, "shear_modulus_gpa": 51.292, "failures": [], "structure_from_the_learned_potential": {"cubic_cell_side_angstrom": 10.746, "positions_angstrom": {"Mg": [[7.936, 9.628, 5.952], [10.411, 4.609, 3.682], [0.354, 7.916, 1.385], [6.136, 10.184, 3.548], [7.558, 4.79, 2.152], [1.668, 7.081, 4.097]], "O": [[5.084, 6.748, 7.305], [10.184, 3.096, 9.502], [10.228, 2.828, 4.729], [5.306, 8.255, 9.32], [8.105, 4.281, 0.254], [6.617, 3.088, 3.777], [2.624, 8.337, 9.213], [2.078, 3.575, 6.066], [6.77, 10.007, 7.538], [4.504, 0.245, 4.209], [8.367, 8.047, 7.35], [3.944, 0.048, 9.552], [3.249, 5.68, 2.85], [5.964, 6.984, 1.918], [0.187, 6.037, 5.032], [0.438, 7.381, 7.274], [10.17, 1.844, 7.467], [2.217, 0.811, 6.302], [3.281, 6.316, 0.344], [5.829, 4.204, 1.367], [3.811, 2.685, 3.251], [1.103, 10.226, 10.14], [10.014, 9.365, 1.933], [5.182, 5.616, 4.56], [4.709, 1.015, 7.163], [5.684, 5.649, 9.522], [7.51, 5.836, 6.506], [1.487, 3.858, 3.166], [1.988, 1.929, 8.826], [4.282, 3.285, 8.896], [2.202, 8.528, 1.588], [8.596, 5.499, 8.759], [8.659, 6.558, 1.744], [0.008, 4.84, 0.546], [1.256, 8.946, 4.608], [7.171, 2.998, 8.572], [7.322, 9.147, 2.283], [3.874, 9.089, 6.425], [10.624, 7.459, 10.311], [2.779, 3.414, 0.832], [1.4, 0.683, 3.787], [9.043, 3.466, 2.593], [9.316, 0.74, 3.006], [2.822, 6.12, 5.504], [0.571, 1.872, 0.972], [9.895, 10.718, 5.531], [10.027, 10.097, 8.49], [3.647, 8.19, 3.906], [9.087, 8.25, 4.61], [3.106, 0.804, 1.158], [0.753, 6.401, 2.487], [7.757, 7.482, 10.035], [7.349, 10.026, 10.537], [7.232, 0.512, 4.929], [6.376, 8.361, 4.728], [7.926, 5.541, 4.01], [6.739, 0.898, 2.251], [7.931, 3.117, 6.018], [4.744, 3.345, 5.815], [9.097, 1.192, 10.728], [4.649, 9.11, 1.134], [10.212, 4.825, 7.006], [5.376, 2.021, 0.143], [2.45, 5.431, 8.422]], "Sn": [[3.432, 4.36, 4.434], [8.412, 10.689, 1.379], [6.187, 3.762, 10.087], [4.883, 9.94, 8.023], [5.482, 2.413, 2.147], [2.868, 10.151, 4.86], [3.372, 2.493, 7.263], [9.715, 3.045, 0.73], [0.432, 1.518, 5.794], [1.862, 5.115, 1.387], [3.446, 2.033, 10.245], [6.642, 4.482, 5.314], [2.915, 9.728, 0.172], [6.4, 8.401, 0.435], [6.967, 6.734, 8.268], [10.408, 9.887, 3.811], [9.434, 6.727, 6.232], [3.943, 7.388, 2.031], [1.355, 5.479, 6.801], [4.689, 7.407, 5.463], [8.953, 3.533, 7.908], [0.086, 1.141, 9.363], [8.397, 2.062, 4.203], [1.987, 2.042, 2.351], [7.661, 7.429, 3.323], [3.858, 6.622, 9.122], [0.605, 8.601, 8.87], [9.191, 6.058, 10.597]], "Zn": [[5.602, 1.376, 5.518], [8.175, 9.746, 8.819]]}}, "structure_relaxed_by_dft": {"cubic_cell_side_angstrom": 10.734, "positions_angstrom": {"Mg": [[7.956, 9.638, 5.954], [10.385, 4.63, 3.654], [0.347, 7.898, 1.386], [6.136, 10.17, 3.542], [7.532, 4.799, 2.14], [1.655, 7.084, 4.106]], "O": [[5.07, 6.734, 7.295], [10.172, 3.102, 9.494], [10.21, 2.839, 4.71], [5.307, 8.25, 9.307], [8.085, 4.278, 0.254], [6.59, 3.065, 3.795], [2.624, 8.319, 9.192], [2.048, 3.551, 6.062], [6.771, 10.0, 7.524], [4.504, 0.245, 4.197], [8.361, 8.042, 7.353], [3.942, 0.045, 9.541], [3.264, 5.652, 2.83], [5.968, 6.966, 1.914], [0.173, 6.042, 5.016], [0.437, 7.366, 7.273], [10.161, 1.848, 7.46], [2.217, 0.808, 6.292], [3.284, 6.303, 0.331], [5.807, 4.196, 1.373], [3.796, 2.675, 3.258], [1.104, 10.219, 10.134], [10.009, 9.356, 1.932], [5.17, 5.612, 4.55], [4.708, 1.022, 7.148], [5.677, 5.635, 9.506], [7.489, 5.843, 6.493], [1.48, 3.856, 3.167], [1.987, 1.914, 8.818], [4.279, 3.286, 8.89], [2.2, 8.507, 1.584], [8.58, 5.489, 8.746], [8.672, 6.547, 1.754], [0.008, 4.828, 0.561], [1.256, 8.94, 4.623], [7.167, 2.971, 8.579], [7.319, 9.135, 2.276], [3.866, 9.077, 6.423], [10.614, 7.449, 10.295], [2.769, 3.402, 0.822], [1.403, 0.677, 3.773], [9.007, 3.461, 2.585], [9.311, 0.745, 3.0], [2.804, 6.103, 5.494], [0.56, 1.864, 0.979], [9.896, 10.729, 5.526], [10.024, 10.087, 8.469], [3.633, 8.173, 3.9], [9.075, 8.256, 4.612], [3.098, 0.797, 1.165], [0.765, 6.394, 2.492], [7.748, 7.463, 10.036], [7.34, 10.021, 10.522], [7.234, 0.503, 4.918], [6.364, 8.348, 4.711], [7.909, 5.528, 4.001], [6.746, 0.903, 2.25], [7.92, 3.121, 6.017], [4.721, 3.358, 5.817], [9.089, 1.182, 10.706], [4.648, 9.099, 1.135], [10.195, 4.816, 6.994], [5.374, 2.006, 0.152], [2.455, 5.408, 8.401]], "Sn": [[3.416, 4.356, 4.427], [8.408, 10.675, 1.378], [6.172, 3.749, 10.076], [4.887, 9.94, 8.009], [5.467, 2.403, 2.157], [2.873, 10.141, 4.86], [3.364, 2.49, 7.258], [9.695, 3.038, 0.729], [0.443, 1.554, 5.788], [1.867, 5.108, 1.378], [3.45, 2.019, 10.234], [6.626, 4.479, 5.309], [2.914, 9.716, 0.178], [6.395, 8.396, 0.435], [6.959, 6.731, 8.264], [10.413, 9.895, 3.808], [9.419, 6.726, 6.225], [3.946, 7.37, 2.029], [1.341, 5.467, 6.793], [4.685, 7.397, 5.454], [8.937, 3.524, 7.896], [0.084, 1.144, 9.351], [8.386, 2.064, 4.197], [1.978, 2.041, 2.348], [7.661, 7.423, 3.321], [3.855, 6.608, 9.103], [0.611, 8.596, 8.857], [9.183, 6.044, 10.584]], "Zn": [[5.607, 1.387, 5.5], [8.172, 9.725, 8.811]]}}, "run_times": ["melt and quench on the learned potential PET-MAD-S 1.6 (with VASP's single points, to correct its pressure), 6 runs (100 to 102 atoms): 2,572 to 4,518 s each on 16 vCPUs (AMD EPYC).", "r²SCAN+rVV10 relaxation in VASP, 6 runs (100 to 102 atoms): 774 to 1,159 s each on 16 vCPUs (AMD EPYC, Intel Xeon).", "r²SCAN response to a field in VASP, 4 runs (100 to 102 atoms): 1,326 to 3,745 s each on 16 vCPUs (AMD EPYC, Intel Xeon).", "r²SCAN+rVV10 force constants in VASP, 4 runs (100 to 102 atoms): 1,050 to 1,847 s each on 16 vCPUs (AMD EPYC, Intel Xeon).", "r²SCAN+rVV10 elastic constants in VASP, 6 runs (100 to 102 atoms): 2,248 to 2,885 s each on 16 vCPUs (AMD EPYC, Intel Xeon).", "HSE06 levels in VASP, 4 runs (100 to 102 atoms): 283 to 407 s each on 16 vCPUs (AMD EPYC, Intel Xeon).", "r²SCAN optical spectrum in VASP, 4 runs (100 to 102 atoms): 1,197 to 2,048 s each on 16 vCPUs (AMD EPYC, Intel Xeon)."]}